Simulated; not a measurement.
{"property": "energy of a planar fault", "host": "C", "host_structure": "diamond-cubic", "fault": "coherent twin boundary on (1 1 1)", "series": ["The coherent twin boundary on (1 1 1) in diamond-cubic crystals", "Planar faults in diamond-cubic C"], "definition": "The energy is the excess over the perfect crystal, for each unit of the fault's area.", "method": "r²SCAN, with plane waves and PAW, in a periodic cell of 68 atoms with no vacuum, and two boundaries in its 70 Å. The stacking defines the structure, so none was searched for. The atoms and the cell relaxed along the normal, keeping the threefold symmetry. The plane waves faded out smoothly about a cutoff of 390 eV, with Gaussian smearing of 0.01 eV, and energies are taken to zero width. It was relaxed on 11×11×1 k-points, and its energy is on 18×18×1. The DFT code's search for lower electronic states ran on each final structure, and included magnetic ones. HSE06, PBEsol and LDA repeated it as single points on r²SCAN's structures, at 390, 390 and 390 eV. The structures were scaled by 0.998 for PBEsol and 0.992 for LDA, which brings the pure host to that functional's own volume. HSE06 took the coarser mesh, and its energies add r²SCAN's change from that to the finer one. TASK gave band edges alone. There is no spin–orbit coupling, and no vibration or temperature. Neighbours are listed out to 1.88 Å, or to 1.22 times the nearest one's distance if that is more.", "known_errors": "Against measured intrinsic, I2 and single Shockley faults in 20 semiconductors, the median error was 10% (6 mJ/m²) in r²SCAN, 11% in HSE06, 18% in PBEsol and 29% in LDA. r²SCAN missed by a factor of 1.7 to 4.6 in ZnO, where it was low, and in GaN, InN, BeO, ZnS and ZnSe, where it was high. Other stackings' energies weren't checked. Cells half as long again moved 14 faults' energies by 1.2 mJ/m² (0.5%) on average, and at most by 9 (2.5%).", "fault_energy_mJ_per_m2": {"r2SCAN": 122, "HSE06": 134, "PBEsol": 98.2, "LDA": 108}, "agreement": "The methods agree on the sign. They span 35.8, or 31% of their mean size.", "beyond_DFT": {"about": "The random-phase approximation on r²SCAN's orbitals, in the DFT code, for unrelaxed and evenly spaced layers in a cell of 20 atoms, on 14×14×2 k-points, at 570 eV with screening to 300. The estimate adds its difference from r²SCAN there to r²SCAN's relaxed energy. On 19 measured faults such estimates had a median error of 16% (4 mJ/m²), against about 10% for r²SCAN.", "in_that_cell_mJ_per_m2": {"r2SCAN": 149, "RPA": 158}, "RPA_estimate_mJ_per_m2": 132}, "band_edges": {"about": "These are one-electron levels of the repeated cell, with no exciton. Each shift is from the perfect crystal's edge, aligned by the atoms' potentials midway between faults, and a narrowing over the gap means that the bands overlap. r²SCAN looked for the edges at the crystal's valleys and along lines of the plane's zone, and the other functionals took its best k-points, which are in the cell's first two reciprocal vectors. A share is a level's within 4 Å of a fault's middle, where 24% of the atoms lie. A level that the fault binds weakly or repels depends on the faults' spacing. A shift away from the gap comes from the repetition, and a lone fault has none. Against 12 measured falls of an exciton's energy at stacking faults, HSE06's narrowing had a median error of 23% (0.03 eV). It was within 15% for six of seven faults in 4H-SiC and 78% too large for the (4,1) fault, and 31 to 52% too small in GaN, ZnO and GaAs. Other boundaries' levels weren't checked. Cells half as long again moved five narrowings by 0.02 eV (14%) on average, and more than doubled 3C-SiC's, which is polar.", "HSE06": {"perfect_gap_eV": 5.296, "narrowing_eV": -0.032, "last_filled_level": {"shift_eV": 0.019, "share_near_a_fault": 0.35, "k_in_the_plane": [0.0, 0.0]}, "first_empty_level": {"shift_eV": 0.051, "share_near_a_fault": 0.09, "k_in_the_plane": [0.365, 0.0]}}, "r2SCAN": {"perfect_gap_eV": 4.358, "narrowing_eV": -0.031, "last_filled_level": {"shift_eV": 0.019, "share_near_a_fault": 0.34, "k_in_the_plane": [0.0, 0.0]}, "first_empty_level": {"shift_eV": 0.05, "share_near_a_fault": 0.09, "k_in_the_plane": [0.365, 0.0]}}, "TASK": {"perfect_gap_eV": 4.326, "narrowing_eV": -0.034, "last_filled_level": {"shift_eV": 0.02, "share_near_a_fault": 0.34, "k_in_the_plane": [0.0, 0.0]}, "first_empty_level": {"shift_eV": 0.054, "share_near_a_fault": 0.08, "k_in_the_plane": [0.365, 0.0]}}, "agreement_on_the_narrowing": "The methods agree on the sign. They span 0.003, or 9% of their mean size."}, "at_the_fault_r2SCAN": {"energy_for_each_cell_of_the_plane_meV": 41.9, "area_of_that_cell_ang2": 5.49, "on_the_coarser_mesh_mJ_per_m2": 122, "expansion_along_the_normal_ang": 0.028, "before_relaxing_mJ_per_m2": 149, "layers_by_cubic_or_hexagonal_stacking": "cccccccchcccccccccccccccchcccccccc", "nearest_inequivalent_atoms": [{"element": "C", "height_ang": -5.41, "stacking": "cubic", "neighbours_ang": "4 C at 1.541", "bader_charge_e": 0.0}, {"element": "C", "height_ang": -4.9, "stacking": "cubic", "neighbours_ang": "4 C at 1.541", "bader_charge_e": 0.0}, {"element": "C", "height_ang": -3.35, "stacking": "cubic", "neighbours_ang": "4 C at 1.542", "bader_charge_e": 0.0}, {"element": "C", "height_ang": -2.84, "stacking": "cubic", "neighbours_ang": "4 C at 1.541", "bader_charge_e": 0.0}, {"element": "C", "height_ang": -1.3, "stacking": "cubic", "neighbours_ang": "4 C at 1.542", "bader_charge_e": 0.01}, {"element": "C", "height_ang": -0.78, "stacking": "hexagonal", "neighbours_ang": "3 C at 1.543, 1 C at 1.565", "bader_charge_e": -0.01}]}, "perfect_crystal_r2SCAN": {"space_group": "Fd-3m (227)", "unstrained_cell_to_which_the_indices_refer": {"a_ang": 3.56, "b_ang": 3.56, "c_ang": 3.56, "alpha": 90.0, "beta": 90.0, "gamma": 90.0}, "bulk_modulus_at_fixed_shape_and_sites_GPa": 452, "unstrained_gap_eV": 4.36, "atoms": [{"element": "C", "neighbours_ang": "4 C at 1.541", "bader_charge_e": 0.0}]}, "structure_r2SCAN": {"space_group": "P6_3/mmc (194)", "cell_ang": [[2.517, 0.0, 0.0], [1.259, 2.18, 0.0], [0.0, 0.0, 69.935]], "atoms_ang": ["C 0.000 0.000 -0.028", "C 0.000 0.000 1.513", "C 2.517 1.453 2.027", "C 2.517 1.453 3.569", "C 1.259 0.727 4.082", "C 1.259 0.727 5.624", "C 0.000 0.000 6.138", "C 0.000 0.000 7.679", "C 2.517 1.453 8.193", "C 2.517 1.453 9.734", "C 1.259 0.727 10.248", "C 1.259 0.727 11.790", "C 0.000 0.000 12.303", "C 0.000 0.000 13.845", "C 2.517 1.453 14.359", "C 2.517 1.453 15.899", "C 1.259 0.727 16.416", "C 1.259 0.727 17.981", "C 2.517 1.453 18.499", "C 2.517 1.453 20.039", "C 0.000 0.000 20.553", "C 0.000 0.000 22.094", "C 1.259 0.727 22.608", "C 1.259 0.727 24.149", "C 2.517 1.453 24.663", "C 2.517 1.453 26.205", "C 0.000 0.000 26.718", "C 0.000 0.000 28.260", "C 1.259 0.727 28.774", "C 1.259 0.727 30.315", "C 2.517 1.453 30.829", "C 2.517 1.453 32.370", "C 0.000 0.000 32.884", "C 0.000 0.000 34.426", "C 1.259 0.727 34.939", "C 1.259 0.727 36.481", "C 2.517 1.453 36.995", "C 2.517 1.453 38.536", "C 0.000 0.000 39.050", "C 0.000 0.000 40.591", "C 1.259 0.727 41.105", "C 1.259 0.727 42.647", "C 2.517 1.453 43.160", "C 2.517 1.453 44.702", "C 0.000 0.000 45.216", "C 0.000 0.000 46.757", "C 1.259 0.727 47.271", "C 1.259 0.727 48.812", "C 2.517 1.453 49.326", "C 2.517 1.453 50.866", "C 0.000 0.000 51.383", "C 0.000 0.000 52.949", "C 2.517 1.453 53.466", "C 2.517 1.453 55.006", "C 1.259 0.727 55.520", "C 1.259 0.727 57.062", "C 0.000 0.000 57.575", "C 0.000 0.000 59.117", "C 2.517 1.453 59.630", "C 2.517 1.453 61.172", "C 1.259 0.727 61.686", "C 1.259 0.727 63.227", "C 0.000 0.000 63.741", "C 0.000 0.000 65.282", "C 2.517 1.453 65.796", "C 2.517 1.453 67.338", "C 1.259 0.727 67.851", "C 1.259 0.727 69.393"]}, "run_times": ["r²SCAN relaxation of the perfect crystal, in the DFT code (2 atoms): 6 s on 8 vCPUs (AMD EPYC).", "r²SCAN relaxation of a fault, with single points of it and of the perfect crystal, in the DFT code (68 atoms): 308 s on 16 vCPUs (Intel Xeon).", "HSE06 single points on r²SCAN's structures, in the DFT code (68 atoms): 663 s on 16 vCPUs (Intel Xeon 6975P-C).", "PBEsol search for the perfect crystal's volume, in the DFT code (2 atoms): 3 s on 8 vCPUs (AMD EPYC).", "PBEsol single points on r²SCAN's structures, in the DFT code (68 atoms): 82 s on 16 vCPUs (AMD EPYC).", "LDA search for the perfect crystal's volume, in the DFT code (2 atoms): 3 s on 8 vCPUs (AMD EPYC).", "LDA single points on r²SCAN's structures, in the DFT code (68 atoms): 220 s on 16 vCPUs (Intel Xeon).", "TASK single points on r²SCAN's structures, in the DFT code (68 atoms): 178 s on 16 vCPUs (AMD EPYC).", "r²SCAN single points with the RPA's energy, on short unrelaxed cells, in the DFT code (20 atoms): 347 s on 32 vCPUs (Intel Xeon)."]}